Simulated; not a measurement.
{"formula": "BaAg2SiTe3Se", "space_group": "Cm", "property": "band gap", "method": {"name": "HSE06, without phonons or spin–orbit coupling, but for the values that name the coupling", "program": "dft", "known_error": "In our tests on 80 compounds of Cu or Ag, HSE06 missed the measured gap by 0.35 eV on average, and was usually too narrow."}, "notes": ["The change that spin–orbit coupling makes to the gap is from HSE06 made self-consistent with it.", "Coordinates of k are in the reciprocal axes of the conventional cell."], "values": {"band_gap_eV": 0.95, "gap_type": "direct", "valence_top_at": "zone-boundary point k = (1, 0, −0.5)", "conduction_bottom_at": "zone-boundary point k = (1, 0, −0.5)", "least_direct_gap_eV": 0.95, "band_gap_with_spin_orbit_eV": 0.96, "least_direct_gap_with_spin_orbit_eV": 0.96}, "structure": {"cell": {"a": 8.71, "b": 10.627, "c": 6.682, "beta": 129}, "sites": [["Ag", "4b", 0, 0.2455, 0], ["Ba", "2a", 0.4704, 0, 0.4631], ["Si", "2a", 0.9923, 0, 0.5172], ["Te", "2a", 0.6442, 0, 0.1039], ["Te", "4b", 0.1497, 0.1951, 0.5064], ["Se", "2a", 0.0096, 0, 0.8706]], "relaxed_in": "r²SCAN+rVV10", "starting_structure": "a calculated one from the Open Quantum Materials Database"}, "ground_state": {"method": "r²SCAN+rVV10", "program": "dft", "energy_above_hull_meV_per_atom": 38, "band_gap_eV": 0.54, "band_gap_with_spin_orbit_eV": 0.55, "magnetic_order": "none"}, "run_times": {"this_property": ["HSE06 single point with band energies (8 atoms, 60 k-points, bands at 2 k-points): 24 s on 16 vCPUs (AMD EPYC).", "HSE06 single point, 2 runs (8 atoms): 9 s (16 k-points) and 21 s (60 k-points) on 16 vCPUs (AMD EPYC).", "HSE06+SOC single point (8 atoms, 16 k-points): 53 s on 16 vCPUs (AMD EPYC).", "Together these used 29 vCPU-minutes."]}}